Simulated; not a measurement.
{"formula": "Mg2Pt6B", "space_group": "P4/mmm", "property": "relaxed structure and formation energy", "method": {"name": "r²SCAN", "program": "our DFT code", "known_error": "On alloys and other crystals with few anions or none in our tests, it missed measured formation enthalpies by 0.05 eV per atom and volumes by 1.5% on average. Its competing phases and elements may have used one too. Put on one zero, their energies agreed within 0.13 meV per atom in nine of ten, but about one magnetic run in fifty ended in another state."}, "notes": ["A learned potential took the relaxation's first steps, and DFT finished it. No distortion of lower symmetry was looked for, except any that an order of spins or orbitals brings, so the crystal may be unstable against one.", "The values with spin–orbit coupling rest on a further run, with no atom moved. All the others leave it out. In our tests on six compounds, our DFT code and VASP differed by 0.01 eV per atom on average in the coupling's effect on the formation energy.", "The hull is built from a list of measured and predicted phases of these elements, in the same method. Most of those were relaxed by a learned potential and then loosely by DFT, which in a few left the potential's cell as it was.", "In our tests the cohesive energies of 22 transition metals missed by 0.4 eV per atom on average, and a compound carries its elements' errors in proportion.", "The states at the Fermi level are averaged over about 0.1 eV.", "A label such as Pt1 counts that element's sites, in the structure's order.", "The formation energy is relative to hcp Mg, fcc Pt and α-rhombohedral B."], "structure": {"cell": {"a": 4.142, "c": 7.767}, "sites": [["Mg", "2g", 0, 0, 0.2608], ["Pt", "2e", 0, 0.5, 0.5], ["Pt", "2f", 0, 0.5, 0], ["Pt", "2h", 0.5, 0.5, 0.2653], ["B", "1c", 0.5, 0.5, 0]], "relaxed_in": "r²SCAN", "before_relaxation": {"source": "a calculated one, made by putting other elements into a structure from the Materials Project or the Crystallography Open Database and relaxing it with the learned potential PET-OMat", "space_group": "P4/mmm", "cell": {"a": 4.19, "c": 7.757}, "sites": [["Mg", "2g", 0, 0, 0.2619], ["Pt", "2e", 0, 0.5, 0.5], ["Pt", "2f", 0, 0.5, 0], ["Pt", "2h", 0.5, 0.5, 0.2656], ["B", "1c", 0.5, 0.5, 0]]}}, "values": {"formation_energy_eV_per_atom": -0.613, "energy_above_hull_meV_per_atom": 89, "cohesive_energy_eV_per_atom": 5.47, "band_gap_eV": 0.0, "states_at_fermi_level_per_eV_per_atom": 0.45, "unenhanced_sommerfeld_coefficient_mJ_per_K2_per_mol_of_atoms": 1.07, "density_g_per_cm3": 15.33, "volume_Å3_per_atom": 14.8, "magnetic_order": "none", "formation_energy_with_spin_orbit_eV_per_atom": -0.576, "band_gap_with_spin_orbit_eV": 0.0, "states_at_fermi_level_with_spin_orbit_per_eV_per_atom": 0.47, "dimensions_of_bonding": 3, "is_polar": false, "nearest_neighbours_Å": {"Pt–B": 2.06, "Pt–Pt": 2.76, "Mg–Pt": 2.78}, "neighbours": {"Mg": "12 Pt (4 at 2.78, 4 at 2.90 and 4 at 2.93 Å) [cuboctahedron]", "Pt1": "8 Pt (4 at 2.76 and 4 at 2.93 Å) and 4 Mg at 2.78 Å [cuboctahedron]", "Pt2": "2 B at 2.07 Å (180° apart), 4 Mg at 2.90 Å and 8 Pt (4 at 2.92 and 4 at 2.93 Å)", "Pt3": "1 B at 2.06 Å, 8 Pt (4 at 2.76 and 4 at 2.92 Å) and 4 Mg at 2.93 Å", "B": "6 Pt (2 at 2.06 and 4 at 2.07 Å) [BPt₆ octahedron]"}, "shortest_distances_of_other_pairs_Å": {"Mg–Mg": 3.72}, "lowest_mixture_of_other_formulas": [{"formula": "MgPt3B", "space_group": "R-3m", "share_of_atoms": 0.556, "formation_energy_eV_per_atom": -0.608, "structure_is_from": "OQMD"}, {"formula": "MgPt3", "space_group": "Pm-3m", "share_of_atoms": 0.444, "formation_energy_eV_per_atom": -0.625, "structure_is_from": "the Materials Project"}], "energy_above_that_mixture_meV_per_atom": 3}, "notes_on_the_results": {"notes": ["The crystal lies 89 meV per atom above another structure of this formula, one from Alexandria in space group Fm-3m. That structure has a formation energy of −0.702 eV per atom and 14.6 Å³ per atom, and is listed with 9 atoms in its primitive cell. On its own mesh of k-points, that structure's gap is zero in r²SCAN.", "No lower state came from starting with parallel or opposed spins."]}, "run_times": {"relaxation_and_ground_state": ["The learned potential PET-MAD, first guess at the structure, which DFT may not use (9 atoms): 10 s on 4 vCPUs (AMD EPYC).", "Our DFT code, r²SCAN single point, 9 runs: from 5 s (9 atoms, 216 k-points, spin-polarised, light settings) to 40 s (18 atoms, 144 k-points, spin-polarised, light settings) on 4 vCPUs, summing to 2.0 min.", "Our DFT code, r²SCAN single point, 3 runs: from 7 s (9 atoms, 648 k-points) to 19 s (18 atoms, 108 k-points, spin-polarised, light settings) on 16 vCPUs, summing to 39 s.", "Our DFT code, r²SCAN single point (9 atoms, 216 k-points, spin-polarised, light settings): 3 s on one H100 GPU.", "Our DFT code, r²SCAN relaxation (9 atoms, 294 k-points, 6 steps): 3 s on one H100 GPU.", "Our DFT code, r²SCAN single point with band energies (9 atoms, 384 k-points, bands at 165 k-points): 7 s on 16 vCPUs (AMD EPYC).", "Our DFT code, r²SCAN single point with density of states (9 atoms, 128 k-points, 1,024-point k-mesh for the density of states): 12 s on 4 vCPUs (Intel Xeon 6975P-C).", "Our DFT code, r²SCAN+SOC single point with density of states (9 atoms, 128 k-points, 1,024-point k-mesh for the density of states): 24 s on 4 vCPUs (AMD EPYC 9R45).", "Together these used 23 vCPU-minutes and 6 s of an H100."]}}